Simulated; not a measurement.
{"defect": "interstitial H", "place": "1.0 Å into the amorphous SiO₂ from interface 2, Ge(001) under SiO₂", "stack": "SiO₂ on Ge(001)", "series": ["interstitial H in a stack of SiO₂ on Ge(001), by its depth at interface 2, Ge(001) under SiO₂"], "model": "The clean cell has 201 atoms and is 11.4 × 11.4 Å in the plane. It repeats 17 Å of Ge and 12 Å of amorphous SiO₂, with no vacuum. In the plane the Ge has r²SCAN's lattice constant (a = 5.677 Å). The film is one small, fully bonded network of about 2.2 g/cm³, which stands in for the glass. The channel's atoms with one, two and three bonds to O number 2, 5 and 0 at interface 1, and 2, 6 and 0 at interface 2. The cell is one of 48 networks that were annealed by switching bonds under a model of springs, with four H atoms on chosen sorts of site. The learned potential PET-MAD relaxed the lowest, and r²SCAN chose among eight for a low energy, a clean gap, a small field in the channel and a usual density. The cell was aged until 47 anneals and pushes with PET-MAD proposed nothing that r²SCAN put 0.01 eV lower. r²SCAN then relaxed its atoms and its period. A real interface has many local structures, and this is only one.", "method": "Plane-wave PAW DFT in our DFT code, with waves that fade out about a cutoff of 510 eV and end at 561, the one k-point (¼, ¼, ¼) and 0.01 eV of Gaussian smearing. The meta-GGA r²SCAN and the screened hybrid HSE06 each relaxed all the atoms, at a fixed lattice. The learned potential PET-MAD, which knows no charge, relaxed 78 starts near this site and proposed 28 forms. Rough neutral single points, and then the relaxed states' orbitals, suggested which charges could be stable with the Fermi level between about -1.6 and 2.5 eV on HSE06's scale below. No charge past ±4 was tried, nor past ±2 in a cell that differs from the clean one only by an O atom or an added H. r²SCAN relaxed the likeliest forms, and some that were built by rule, with the charge +1, 0 or −1. In each charge that it held, it also relaxed any new form among the lowest two that another learned potential found from those forms and 32 or more distortions. That search had two rounds, whose starts and forms are counted together, repeats included. The second had more and other distortions, and handed up to twice as many forms to r²SCAN. HSE06 relaxed the lowest of them and further starts, with the charge +1, 0 or −1. Each charge's lowest state was then solved again, in every functional, with a free spin and a search for lower electronic states. A charge counts only if it stays at the defect. Its periodic images are removed by this study's own solution of Komsa and Pasquarello's model, with a Gaussian charge and a fitted dipole between layers of calculated permittivity, lined up at the far atoms. As a check, HSE06 relaxed each state again in a cell of twice the area, without that search. A layer's band edges are calculated apart, in the same functional on a k-mesh, and lined up by the potential at its inner atoms. They are the bulk material's, and lack a thin layer's confinement, though a monolayer's are those of the lone sheet. A crystal's have r²SCAN's shift from spin–orbit coupling, which nothing else has, and a glass's lie in the tails of its bands. No energy has vibrations or temperature.", "known_errors": "Against 10 measured levels of dangling bonds at Si and SiC under SiO₂, HSE06 was 0.58 eV off on average (28% of the gap). That failed our check, as it did no better between like cases than predicting no change. On Si its +1/0 levels were on average 0.31 eV too low (28%), and its 0/−1 levels 0.13 eV too high (12%). On SiC those of a C adatom over a second-layer C, which may not be the measured centre, were 2.01 eV too high (62%). Against 46 measured levels of main-group defects in bulk crystals, placed in the middle of such stacks' channels, HSE06 gave a value for 43, and was 0.13 eV off on average (7% of the gap). That missed our marks, but beat predicting no change between like cases. Against 24 measured levels of transition metals placed likewise, HSE06 was 0.18 eV off on average (13% of the gap). That passed our check. Against 9 measured levels in insulators, which are less surely assigned, HSE06 gave a value for 7, and was 0.54 eV off on average (8% of the insulator's calculated gap), mostly too low. That missed our marks, but beat predicting no change between like cases. Against 36 measured valence offsets at insulators, HSE06 was 0.73 eV off on average (36% of their size), mostly too low. That missed our marks, but beat predicting no change between like cases. HSE06's isotropic hyperfine couplings were a median of 22% from 9 measured ones. That missed our marks, but beat predicting no change between like cases. A 4×4 k-mesh moved r²SCAN's formation energies of seven defects by up to 0.03 eV (about 1%) in a stack on Si that is 12 Å wide, and a Si vacancy's by 0.18 eV (about 5%) in one of 11 Å. The search for forms had one round unless the method says two, and it can miss a lower one, above all in a glass. After one round, a harder search put some charge over 0.1 eV lower in r²SCAN in 18 of 70 random defects, by 0.55 eV on average (19% of those formation energies) and up to 1.3. After two, a third round did so in 8 of 50 others, by 0.47 eV on average (23% of those formation energies) and up to 1.0. A state with fewer than two unpaired electrons had our DFT code's light search for lower electronic states, and its standard one lowered none of 180 such states. In 139 defects, VASP's r²SCAN levels on the same structures differed by 0.02 eV on average (0.8% of the first layer's HSE06 gap).", "notes": ["In HSE06 these atoms have left their sites in the clean stack, by up to 1.6 Å: in charge −1, O145. The energies and levels of such a charge include that rearrangement.", "In HSE06's charge 0 and −1 the H is no atom or hydride, but still a proton on an anion, and each electron beyond charge +1 lies on the stack's own atoms beside it.", "The defect may have further levels in its own layer's wider gap, since a charge whose orbital lies in the bands of Ge can't be kept on it here."], "conventions": "Edges, levels and orbitals count from each functional's own valence edge of Ge, where that layer comes nearest to the defect. A formation energy has the Fermi level there, and exchanges atoms with H₂ molecules. Atoms keep their numbers in the clean stack. The near atoms' places count from the defect's centre, with z across the layers. Each is at its periodic image nearest that, so a bond may cross the cell's edge. An IAO charge is an atom's charge in our DFT code's intrinsic atomic orbitals. A distortion includes any shift of whole layers against each other, which so small a cell can exaggerate.", "band_edges_eV": {"HSE06": {"Ge": {"valence": 0.0, "conduction": 0.67}, "amorphous SiO₂": {"valence": -3.73, "conduction": 3.74}}, "HISS": {"Ge": {"valence": 0.0, "conduction": 0.93}, "amorphous SiO₂": {"valence": -4.24, "conduction": 4.3}}, "TASK": {"Ge": {"valence": 0.0, "conduction": 0.73}, "amorphous SiO₂": {"valence": -3.38, "conduction": 5.12}}, "r²SCAN": {"Ge": {"valence": 0.0, "conduction": 0.26}, "amorphous SiO₂": {"valence": -3.06, "conduction": 3.31}}, "G₀W₀ from HSE06, in the bulk crystal, on HSE06's scale, with no like correction to the defect's levels": {"known_error": "G₀W₀'s edges aren't shown to be better than the hybrids'.", "Ge": {"valence": -0.51, "conduction": 0.27}}}, "lowest held charges as the Fermi level rises through the gap of Ge": {"HSE06": ["+1", "0", "−1"], "HISS": ["+1", "0", "−1"], "TASK": ["+1", "0", "−1"], "r²SCAN": ["+1", "0"]}, "charge_transition_levels": [{"charges": "+1/0", "eV": {"HSE06": 0.43, "HISS": 0.57, "TASK": 0.13, "r²SCAN": 0.19}, "against Ge": {"in the gap": ["HSE06", "HISS", "TASK", "r²SCAN"]}, "in_HSE06": {"both_charges_can_be_the_lowest": true, "mass_weighted_distortion_angstrom_root_u": 7.0, "note": "The two charges differ in their bonds, so the distortion and any relaxation energy include that rebonding, which may have a barrier.", "from the edges of Ge, eV": {"over_valence": 0.43, "under_conduction": 0.23}, "from the edges of amorphous SiO₂, eV": {"over_valence": 4.17, "under_conduction": 3.3}, "at the fixed atoms of charge 0": {"vertical_level_eV": -0.23, "relaxation_energy_eV": 0.66}, "eV in a cell of twice the area": 0.46}}, {"charges": "0/−1", "eV": {"HSE06": 0.57, "HISS": 0.82, "TASK": 0.47, "r²SCAN": 0.37}, "against Ge": {"in the gap": ["HSE06", "HISS", "TASK"], "over the conduction edge": ["r²SCAN"]}, "in_HSE06": {"both_charges_can_be_the_lowest": true, "mass_weighted_distortion_angstrom_root_u": 6.9, "that without the shift of the whole Ge against the rest": 6.2, "from the edges of Ge, eV": {"over_valence": 0.57, "under_conduction": 0.1}, "from the edges of amorphous SiO₂, eV": {"over_valence": 4.3, "under_conduction": 3.17}, "at the fixed atoms of charge −1": {"vertical_level_eV": 0.01, "relaxation_energy_eV": 0.56}, "eV in a cell of twice the area": 0.64}}], "U = E(q+1) + E(q−1) − 2E(q), in eV, by q": {"0": {"HSE06": 0.13, "HISS": 0.25, "TASK": 0.35, "r²SCAN": 0.18}}, "charge_states": [{"charge": "+1", "formation_energy_eV": {"HSE06": 0.23, "HISS": 0.08, "r²SCAN": 0.46}, "in_HSE06": {"net_spin_moment_mu_B": 0, "atoms": [{"atom": "H202", "bonds_angstrom": {"O145": 0.969}, "iao_charge": 0.44}], "new_bonds_angstrom": {"O145–H202": 0.97}, "largest_move_of_a_host_atom_angstrom": {"within 5 Å": 0.28, "beyond": 0.16}, "included_correction_for_periodic_images_eV": 0.09, "near_atoms_angstrom": {"H202": [-0.08, -0.45, 0.52], "O145": [0.41, -1.28, 0.68], "O142": [-0.29, 2.15, 0.35], "Si118": [1.97, -1.42, 0.03], "O191": [2.72, -0.08, 0.44], "O186": [-1.9, 1.41, -1.54], "Si127": [-1.0, 2.66, -1.01], "O185": [1.98, -1.68, -1.55], "O148": [-2.96, 0.37, 0.57], "Ge8": [-0.57, -2.77, 1.74], "Ge6": [-0.06, 2.96, 1.92], "Si122": [-3.32, 1.01, -0.86], "Ge1": [3.03, 0.46, 2.15], "Ge9": [1.08, 1.34, 3.35], "O132": [2.43, -2.78, 0.78], "O143": [0.03, 3.13, -2.17], "Si100": [-1.61, -3.9, -0.08]}}, "change of HSE06's formation energy in a cell of twice the area, eV": 0.01, "higher_forms_without_the_electronic_search": {"r²SCAN": [{"eV_higher": 0.19, "net_spin_moment_mu_B": 0, "new_bonds_angstrom": {"O148–H202": 0.98}}, {"eV_higher": 0.32, "net_spin_moment_mu_B": 0, "new_bonds_angstrom": {"O186–H202": 0.99}}]}}, {"charge": "0", "formation_energy_eV": {"HSE06": 0.66, "HISS": 0.65, "r²SCAN": 0.65}, "in_HSE06": {"net_spin_moment_mu_B": 1, "atoms": [{"atom": "H202", "bonds_angstrom": {"O145": 0.965}, "iao_charge": 0.42}, {"atom": "Ge8", "bonds_angstrom": {"Si100": 2.396, "Ge14": 2.402, "Ge11": 2.468}, "bond_angles_degrees": [104.3, 111.5, 115.5], "iao_charge": 0.02, "iao_charge_in_the_clean_stack": 0.43}, {"atom": "O145", "bonds_angstrom": {"H202": 0.965, "Si118": 1.63}, "bond_angles_degrees": [117.7], "iao_charge": -0.83, "iao_charge_in_the_clean_stack": -0.87}], "new_bonds_angstrom": {"O145–H202": 0.97}, "broken_bonds_angstrom": {"Ge8–O145": 2.69}, "largest_move_of_a_host_atom_angstrom": {"within 5 Å": 1.09, "beyond": 0.37}, "hirshfeld_spins": {"Ge8": 0.48}, "hyperfine_couplings_MHz": [{"atom": "Ge8", "isotope": "Ge-73", "isotropic": -214.6, "principal_values": [-265.5, -189.6, -188.7]}, {"atom": "O145", "isotope": "O-17", "isotropic": -45.0, "principal_values": [-57.2, -39.0, -39.0]}, {"atom": "Si100", "isotope": "Si-29", "isotropic": -30.4, "principal_values": [-35.7, -28.1, -27.3]}, {"atom": "Ge24", "isotope": "Ge-73", "isotropic": -25.2, "principal_values": [-28.9, -23.7, -23.0]}], "included_correction_for_periodic_images_eV": 0.0, "near_atoms_angstrom": {"H202": [0.0, 0.0, 0.0], "O145": [0.28, -0.92, -0.05], "O142": [-0.3, 2.16, 0.36], "Si118": [1.87, -1.23, -0.21], "O191": [2.71, 0.0, 0.4], "O186": [-1.91, 1.41, -1.52], "Si127": [-1.01, 2.67, -1.0], "O148": [-3.04, 0.45, 0.62], "O185": [2.22, -1.52, -1.76], "Ge8": [-0.47, -2.66, 1.87], "O132": [2.2, -2.62, 0.6], "Ge6": [-0.1, 2.95, 1.95], "Si122": [-3.34, 1.04, -0.84], "Ge1": [2.96, 0.45, 2.11], "Ge9": [1.03, 1.32, 3.36], "O143": [0.04, 3.13, -2.15], "Si100": [-1.51, -3.77, 0.02], "Ge14": [-1.96, -1.5, 3.35], "Ge11": [0.73, -4.25, 3.33]}}, "change of HSE06's formation energy in a cell of twice the area, eV": 0.03, "higher_forms_without_the_electronic_search": {"r²SCAN": [{"eV_higher": 0.4, "net_spin_moment_mu_B": 1, "new_bonds_angstrom": {"O142–H202": 0.97}, "broken_bonds_angstrom": {"Ge6–O142": 2.41}}, {"eV_higher": 1.63, "net_spin_moment_mu_B": 1}]}}, {"charge": "−1", "formation_energy_eV": {"HSE06": 1.23, "HISS": 1.47, "r²SCAN": 1.02}, "in_HSE06": {"net_spin_moment_mu_B": 0, "atoms": [{"atom": "H202", "bonds_angstrom": {"O145": 0.96}, "iao_charge": 0.41}, {"atom": "Ge8", "bonds_angstrom": {"Ge14": 2.427, "Si100": 2.439, "Ge11": 2.51}, "bond_angles_degrees": [96.6, 98.5, 103.7], "iao_charge": -0.21, "iao_charge_in_the_clean_stack": 0.43}, {"atom": "O145", "bonds_angstrom": {"H202": 0.96, "Si118": 1.624}, "bond_angles_degrees": [117.1], "iao_charge": -0.84, "iao_charge_in_the_clean_stack": -0.87}], "new_bonds_angstrom": {"O145–H202": 0.96}, "broken_bonds_angstrom": {"Ge8–O145": 2.85}, "largest_move_of_a_host_atom_angstrom": {"within 5 Å": 1.63, "beyond": 0.65}, "included_correction_for_periodic_images_eV": 0.01, "near_atoms_angstrom": {"H202": [-0.02, -0.16, -0.29], "O145": [0.35, -0.97, -0.64], "O142": [-0.31, 2.18, 0.39], "Si118": [1.93, -1.25, -0.36], "O191": [2.6, 0.0, 0.4], "O186": [-1.92, 1.43, -1.47], "Ge8": [-0.26, -2.31, 1.8], "Si127": [-1.01, 2.68, -0.97], "O148": [-3.09, 0.49, 0.67], "O132": [2.22, -2.64, 0.46], "O185": [2.58, -1.52, -1.82], "Ge6": [-0.14, 2.96, 1.99], "Ge1": [2.87, 0.43, 2.12], "Si122": [-3.36, 1.07, -0.79], "Ge9": [0.95, 1.29, 3.38], "O143": [0.05, 3.11, -2.13], "Si100": [-1.43, -3.67, 0.16], "Ge14": [-2.01, -1.58, 3.31], "Ge11": [0.62, -4.16, 3.26]}}, "change of HSE06's formation energy in a cell of twice the area, eV": 0.1, "higher_forms_without_the_electronic_search": {"HSE06": [{"eV_higher": 0.11, "net_spin_moment_mu_B": 0, "new_bonds_angstrom": {"Ge8–H202": 1.53}, "broken_bonds_angstrom": {"Ge8–Ge11": 3.64}}], "r²SCAN": [{"eV_higher": 0.35, "net_spin_moment_mu_B": 0, "new_bonds_angstrom": {"Si100–H202": 1.49}}, {"eV_higher": 0.5, "net_spin_moment_mu_B": 0, "new_bonds_angstrom": {"O142–H202": 0.96}, "broken_bonds_angstrom": {"Ge6–O142": 2.7}}, {"eV_higher": 0.55, "net_spin_moment_mu_B": 0, "new_bonds_angstrom": {"Ge14–H202": 1.56}, "broken_bonds_angstrom": {"Ge14–Ge23": 3.14}}, {"eV_higher": 0.61, "net_spin_moment_mu_B": 0, "new_bonds_angstrom": {"Ge5–H202": 1.54}, "broken_bonds_angstrom": {"Ge5–Ge13": 2.94}}, {"eV_higher": 0.65, "net_spin_moment_mu_B": 0, "new_bonds_angstrom": {"Ge6–H202": 1.61}}, {"eV_higher": 0.7, "net_spin_moment_mu_B": 0, "new_bonds_angstrom": {"Ge6–H202": 1.53}, "broken_bonds_angstrom": {"Ge6–Ge16": 3.11}}, {"eV_higher": 1.09, "net_spin_moment_mu_B": 0, "new_bonds_angstrom": {"Si118–H202": 1.5}}, {"eV_higher": 1.39, "net_spin_moment_mu_B": 0, "new_bonds_angstrom": {"Si122–H202": 1.56}}, {"eV_higher": 1.86, "net_spin_moment_mu_B": 0, "new_bonds_angstrom": {"Si122–H202": 1.53}}]}}], "agreement_of_the_functionals": {"formation_energies_of_one_sign": "3 of 3"}, "run_times": ["r²SCAN relaxation in our DFT code, 33 runs (201 to 202 atoms): 65 to 1,049 s each on 16 vCPUs (AMD EPYC, Intel Xeon, Intel Xeon 6975P-C).", "search of the defect's forms with the learned potential PET-MAD, 2 runs (202 atoms): 340 to 397 s each on 16 vCPUs (AMD EPYC).", "r²SCAN single point with a search for lower states in our DFT code, 4 runs (201 to 202 atoms): 143 to 247 s each on 16 vCPUs (AMD EPYC, Intel Xeon).", "r²SCAN rough single points on the proposed forms in our DFT code, 5 runs (202 atoms): 91 to 610 s each on 16 vCPUs (AMD EPYC, Intel Xeon).", "relaxations with a learned potential, and not DFT, 6 runs (202 atoms): 6 to 16 s each on one shared H100.", "HSE06 relaxation in our DFT code, 4 runs (201 to 202 atoms): 404 to 751 s each on 16 vCPUs (AMD EPYC, Intel Xeon 6975P-C).", "HSE06 single point with a search for lower states in our DFT code (201 atoms): 45 s on one H200.", "HSE06 relaxation in our DFT code (202 atoms): 530 s on 32 vCPUs (AMD EPYC).", "HSE06 single point with a search for lower states in our DFT code, 5 runs (202 atoms): 795 to 2,350 s each on 32 vCPUs (AMD EPYC, Intel Xeon).", "HISS single point with a search for lower states in our DFT code, 3 runs (202 atoms): 795 to 1,254 s each on 32 vCPUs (AMD EPYC, Intel Xeon).", "HISS single point with a search for lower states in our DFT code (201 atoms): 64 s on one H200.", "TASK single point with a search for lower states in our DFT code, 4 runs (201 to 202 atoms): 155 to 438 s each on 16 vCPUs (AMD EPYC, Intel Xeon, Intel Xeon 6975P-C).", "HSE06 relaxation in our DFT code (402 atoms): 1,641 s on 60 vCPUs (AMD EPYC).", "HSE06 relaxation in our DFT code, 3 runs (403 atoms): 51 to 112 s each on one H100."]}